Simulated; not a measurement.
{"formula": "MnRu5Ga4", "space_group": "P4/mmm", "property": "magnetic ground state among collinear orders", "method": {"name": "r²SCAN", "program": "dft", "known_error": "On metals of V to Ni other than oxides and halides in our tests, it told rightly whether a magnet has a net moment or is an antiferromagnet in 82 of 96, made strong magnets' net moments 14% too large on average, and gave moments to 13 of 22 that have no magnetic order. Its competing phases and elements may have used any of our builds. Put on one zero, their energies agreed within 0.13 meV per atom in nine of ten, but about one magnetic run in fifty ended in another state."}, "notes": ["The moments are spins alone, and a site's is that within a sphere whose radius is about 0.4 of its atom's shortest bond.", "A label such as Ru2 counts that element's sites, in the structure's order.", "Plain r²SCAN's moments in the antiferromagnetic metals that we tested were about right where the measured ones are large, but 1 to 2 μB too high where those are about 2 μB or less. Plain r²SCAN also gives moments, small or large, to many metals that have no magnetic order."], "caution": "Some of these results are doubtful; see the notes after them.", "values": {"magnetic_order": "antiferromagnetic", "kind_of_order_is_decided_in_this_method": false, "net_moment_μB_per_formula_unit": 0.0, "site_moments_μB": {"Mn": [3.23, -3.23], "Ru2": [0.33, -0.33], "Ru3": [0.17, -0.17]}, "list_of_orders": [{"order": "spins opposed in none of the Mn–Mn pairs at 3.00 Å and half at 14.95 Å", "energy_meV_per_magnetic_atom": -3.2}, {"order": "the ground state's order (spins opposed in none of the Mn–Mn pairs at 3.00 Å and all at 14.95 Å)", "energy_meV_per_magnetic_atom": -1.1}, {"order": "parallel spins", "energy_meV_per_magnetic_atom": 0}, {"order": "spins opposed in 1/4 of the Mn–Mn pairs at 3.00 Å and none at 14.95 Å", "energy_meV_per_magnetic_atom": 16.2}, {"order": "spins opposed in all of the Mn–Mn pairs at 3.00 Å and none at 14.95 Å", "energy_meV_per_magnetic_atom": 69}]}, "structure": {"cell": {"a": 2.998, "c": 14.951}, "sites": [["Mn", "1a", 0, 0, 0], ["Ru", "1d", 0.5, 0.5, 0.5], ["Ru", "2h", 0.5, 0.5, 0.0986], ["Ru", "2h", 0.5, 0.5, 0.2983], ["Ga", "2g", 0, 0, 0.2004], ["Ga", "2g", 0, 0, 0.3997]], "relaxed_in": "r²SCAN", "starting_structure": "a calculated one from the Alexandria database"}, "ground_state": {"method": "r²SCAN", "program": "dft", "energy_above_hull_meV_per_atom": 30}, "notes_on_the_results": {"notes": ["By their coarse meshes of k-points, the list's energies can be several meV off.", "The magnetic order is undecided, since the lowest states are too close to rank with confidence. One of them has a net moment of 1.8 μB per formula unit, and the values are for another. Spins are parallel out to 13.41 Å, and opposed in all of the Mn–Mn pairs at 14.95 Å and in none at 14.99 Å. The spins form alternating (001) layers, 15.0 Å apart.", "This is the lowest state found from ten collinear starts. The list's distances and energies, per Mn, are from rougher runs with fewer k-points, on the structure relaxed from parallel spins. With the full k-points, and relaxed only where that promised a gain, this state lies 1.5 meV per Mn below parallel spins. Relaxing this order promised next to no gain, so its structure is the one to which the parallel start relaxed. The order that is lowest in the list ends 0.1 meV per Mn above this one. The list leaves out further states, from +27 up."]}}